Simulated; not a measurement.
{"formula": "Pd2MnSn", "space_group": "P4/mmm", "property": "magnetocrystalline anisotropy and orbital moments", "method": {"name": "r²SCAN with spin–orbit coupling, in the projected form, by second variation, summed by tetrahedra", "program": "dft", "known_error": "On 20 ferromagnetic metals in our tests, given their measured structures and orders, it had the measured easy direction for 16 and the anisotropy constant within a factor of two for 10, but another order can reverse its sign. r²SCAN has no unique form for spins that can tilt. On 60 random magnets with small cells, in the DFT code but with smearing, older PAW data and coarser k-meshes, the spin–orbit part in its multicollinear form, which we trust less, differed from the projected form's by a median of 21%, and had the other sign for 6. In the projected form, second variation came within 10% of self-consistent runs for 56 of the 58 of those that had both."}, "notes": ["In the calculated order, spins are opposed in all of the Mn–Mn pairs at 3.44 Å and in none at 4.38 Å. The real crystal's pattern can be another.", "The anisotropy is for 0 K, and includes the dipolar energy. We haven't tested the orbital moments against measurements.", "The remaining notes are on the crystal's structure and ground state.", "r²SCAN can give a metal moments that are too large, or that the real one lacks, and can choose the wrong order."], "values": {"anisotropy_constant_MJ_per_m3": -0.48, "anisotropy_energy_meV_per_magnetic_atom": -0.2, "easy_plane_at_right_angles_to": "c", "direction_is_clear_of_the_k_point_error": true, "orbital_moments_μB": {"spins along c": {"Mn": 0.016}, "spins along a": {"Mn": 0.011}}}, "structure": {"cell": {"a": 4.383, "c": 3.436}, "sites": [["Pd", "2e", 0, 0.5, 0.5], ["Mn", "1a", 0, 0, 0], ["Sn", "1c", 0.5, 0.5, 0]], "relaxed_in": "r²SCAN", "starting_structure": "a calculated one from the Open Quantum Materials Database"}, "ground_state": {"method": "r²SCAN", "program": "dft", "energy_above_hull_meV_per_atom": 49, "magnetic_order": "antiferromagnetic"}, "notes_on_the_results": {"notes": ["Spin–orbit coupling is added to the collinear state by second variation. In r²SCAN the spin moments within atomic spheres are Mn ±4.28 μB.", "The spins lie in the plane at right angles to c. Along c they cost 0.196 meV per magnetic atom more, so K = −0.48 MJ/m³, to within about 0.01 from the k-points and how they are summed.", "In meV per magnetic atom, the energy along a less that along c is made of −0.095 from spin–orbit coupling in second variation with smearing, +0.003 from removing the smearing and −0.103 from the dipolar fields between the atoms (without a sample's shape). Half the change in each element's spin–orbit energy is Pd −0.099, Mn +0.032, Sn −0.024. That splits what two elements cause together equally between them, and would add up to the first part if second order were exact.", "Orbital moments are means over a site's atoms, projected on orthogonalised (Löwdin) atomic orbitals, in second variation, and positive where parallel to the atom's spin.", "The dipolar part is summed over the spin density of the run without spin–orbit coupling. It leaves out each atom's field on itself, taking an atom to be all the points that lie nearest to it.", "In its projected form, r²SCAN sees the spin density only along the direction that is being tested, so a tilt of the spins away from that direction has no exchange field.", "The finest k-mesh has 3,456 points. The directions' energies are summed on it by tetrahedra, which have no smearing but converge more slowly with the k-mesh. The density, the spin and orbital moments and the elements' shares have a Gaussian smearing of 0.1 eV. The PAW data and the cutoff, of 528 eV, are the defaults of the DFT code.", "The remaining notes are on the crystal's structure and ground state.", "The crystal lies 49 meV per atom above another structure of this formula, a measured one (COD 1538726) in space group Fm-3m."]}, "run_times": {"this_property": ["r²SCAN single point (8 atoms, 432 k-points, spin-polarised): 31 s on 4 vCPUs (Intel Xeon).", "NumPy and SciPy, dipolar sum over the spin density: 6 s on 4 vCPUs (Intel Xeon).", "r²SCAN single point with force-theorem magnetic anisotropy, continued from the converged state (8 atoms, 432 k-points, 3,456-point k-mesh for the non-self-consistent bands, spin-polarised): 3.1 min on 4 vCPUs (Intel Xeon).", "Together these used 15 vCPU-minutes."]}}